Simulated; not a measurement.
{"formula": "Ti5Zn3", "space_group": "P4/mmm", "property": "optical response and colour of a metal", "method": {"name": "r²SCAN", "program": "dft", "known_error": "In our tests on 21 metals, its reflectance near 633 nm missed the measured one by 4 percentage points in the median, but by 19 to 28 in copper, TiN and AuAl₂, and in an earlier test by 38 in VN."}, "notes": ["The spectrum is that of independent particles, without local fields or spin–orbit coupling. The free electrons' damping isn't calculated, but taken as 0.1 eV. The transitions between bands are smeared by 0.1 eV, and their lifetimes, which would smooth peaks and dips, are left out.", "A reflectance is a flat surface's at normal incidence, and the colour is that of its mirror reflection in daylight. They and ε are means over polarisations. The film is free-standing and has that mean ε, and the sunlight is AM1.5G. The sphere is far smaller than the wavelength, and a value for a range is a mean over photon energy. The dip is the lowest clear local minimum from 390 to 750 nm, and its place is only rough.", "These are the figures of the magnetic order that is given, and can change much with that order. The plasma energy and colour can be far off if the moments are false.", "The lowest plasmon is taken as the first energy at which ε₁ rises through zero with an ε₂ under 2, or under 5 if that zero is sharp. The strongest peak of energy loss can lie far higher. Over 8 eV ε₁ often grazes zero, so the plasmon can be many eV wide, and another zero could have counted. Its energy hasn't been tested against measurement.", "The remaining notes are on the crystal's structure and ground state.", "r²SCAN can give a metal moments that are too large, or that the real one lacks, and can choose the wrong order."], "caution": "The crystal's structure or ground state is in some doubt; see the notes after the results.", "structure": {"cell": {"a": 2.984, "c": 14.297}, "sites": [["Ti", "1a", 0, 0, 0], ["Ti", "2g", 0, 0, 0.2472], ["Ti", "2h", 0.5, 0.5, 0.3765], ["Zn", "1b", 0, 0, 0.5], ["Zn", "2h", 0.5, 0.5, 0.1232]], "relaxed_in": "r²SCAN", "starting_structure": "a calculated one from the Alexandria database"}, "values": {"unscreened_plasma_energy_of_free_electrons_eV": 3.34, "least_unscreened_plasma_energy_over_polarisations_eV": 2.25, "polarisation_of_plasmon_and_onset": "across c", "lowest_plasmon_eV": 15.45, "interband_onset_eV": null, "reflectance_percent": {"450 nm": 54, "550 nm": 55, "633 nm": 60, "650 nm": 60}, "permittivity_at_633_nm": {"ε1": -1.4, "ε2": 27}, "dip_in_reflectance": {"wavelength_nm": 390, "reflectance_percent": 45}, "interband_ε2": {"0.5 eV": 27, "0.75 eV": 27, "1 eV": 30, "1.25 eV": 31, "1.5 eV": 32, "2 eV": 26, "3 eV": 12, "5 eV": 5.7}, "plasmonic_quality_−ε1/ε2_at_633_nm": 0.05, "colour_CIELAB": {"L*": 80, "a*": 3, "b*": 3, "C*": 4}, "sunlight_absorbed_by_an_opaque_piece_percent": 43, "daylight_through_a_10_nm_film_percent": 21, "width_of_hyperbolic_range_eV": 0.0, "absorption_of_a_small_sphere_in_water_um2_per_um3": {"400 to 700 nm": 15, "700 to 1350 nm": 3.9}, "mean_interband_ε2_from_800_to_2500_nm": 29}, "ground_state": {"method": "r²SCAN", "program": "dft", "energy_above_hull_meV_per_atom": 3, "magnetic_order": "ferromagnetic", "kind_of_order_is_decided_in_this_method": false}, "notes_on_the_results": {"notes": ["The free electrons' plasma energy is 3.34 eV (3.8 across c and 2.3 along c). The plasmon is given for light polarised across c, where the crystal conducts best. That polarisation's ε₁ first rises through zero at 0.69 eV, but with an ε₂ of 24 that is too damped to count as a plasmon. The lowest zero that is sharp, or has little loss, is the plasmon at 15.45 eV.", "Up to 8 eV, the mean ε₂ of the transitions between bands has local peaks of 33 at 1.5 eV and 9.5 at 6.3 eV. For light polarised across c, the ε₂ of the transitions between bands is already over 1 at 0.3 eV, the lowest energy that is looked at, so no onset is given. A clear window, in which it stays under 1 just above the plasmon, is looked for only where the plasmon lies under 5 eV.", "At 633 nm, by axis, ε is 1.5 + 30i across c and −7.2 + 21i along c. Depending on the polarisation, it reflects 59% across c and 62% along c, a contrast of 3 points.", "The absorption of a small sphere of it in water has no strong, clear peak between 0.5 and 5 eV, but rises to 77 μm² per μm³ by 5 eV. The sphere's plasmon needs ε₁ near −3.5 and a small ε₂.", "From 2.35 eV to 3.17 eV, ε₁ is negative for one polarisation and positive for another, and that is the widest of several such stretches. But to count as hyperbolic it has to be larger in size than ε₂ in both, and no such range is 0.05 eV wide. Within that stretch it comes nearest at 3.05 eV, where ε is −1.3 + 11i across c and 1.4 + 13i along c.", "The remaining notes are on the crystal's structure and ground state.", "The magnetic order is undecided, since the lowest states are too close to rank with confidence."]}, "run_times": {"this_property": ["r²SCAN single point with independent-particle optics (8 atoms, 1,024 k-points, 512-point k-mesh for the optics, 114 bands, k·p interpolation between the k-points, spin-polarised): 60 s on 16 vCPUs (AMD EPYC)."]}}